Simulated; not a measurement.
{"formula": "SrCa2MgNi", "space_group": "P4/mmm", "property": "magnetic ground state among collinear orders", "method": {"name": "r²SCAN", "program": "dft", "known_error": "On metals of V to Ni other than oxides and halides in our tests, it told rightly whether a magnet has a net moment or is an antiferromagnet in 82 of 96, made strong magnets' net moments 14% too large on average, and gave moments to 13 of 22 that have no magnetic order. Its competing phases and elements may have used any of our builds. Put on one zero, their energies agreed within 0.13 meV per atom in nine of ten, but about one magnetic run in fifty ended in another state."}, "notes": ["The moments are spins alone, and a site's is that within a sphere whose radius is about 0.4 of its atom's shortest bond.", "Moments that are too large can reverse the polarisation's sign, as they do in iron.", "In our tests r²SCAN made most magnetic metals' net moments too large, a few by over half. A weak moment can be several times too large, and even a large one may not be real."], "caution": "Some of these results are doubtful; see the notes after them.", "structure": {"cell": {"a": 5.467, "c": 5.29}, "sites": [["Sr", "1a", 0, 0, 0], ["Ca", "2e", 0, 0.5, 0.5], ["Mg", "1c", 0.5, 0.5, 0], ["Ni", "1d", 0.5, 0.5, 0.5]], "relaxed_in": "r²SCAN", "starting_structure": "a calculated one from the Alexandria database"}, "values": {"magnetic_order": "ferromagnetic", "kind_of_order_is_decided_in_this_method": true, "net_moment_μB_per_formula_unit": 0.54, "magnetisation_T": 0.04, "site_moments_μB": {"Sr": 0.13, "Ni": 0.24}, "spin_polarisation_at_fermi_level_percent": -4, "list_of_orders": [{"order": "parallel spins", "energy_meV_per_magnetic_atom": 0}, {"order": "no moments", "energy_meV_per_magnetic_atom": 42}]}, "ground_state": {"method": "r²SCAN", "program": "dft", "energy_above_hull_meV_per_atom": 97}, "notes_on_the_results": {"notes": ["By their coarse meshes of k-points, the list's energies can be several meV off.", "The polarisation is averaged over about 0.1 eV, and is negative since it favours the minority spin.", "This is the lowest state found from eight collinear starts. The list's distances and energies, per Ni, are from rougher runs with fewer k-points, on the structure relaxed from parallel spins. With the full k-points, and relaxed only where that promised a gain, the best other state lies 43 meV per Ni higher."]}}